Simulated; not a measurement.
{"formula": "Co2B2O5", "space_group": "P-1", "property": "surface energy and band edges", "of": {"face": "(1 0 -2)", "termination": "O, with O at 0.21 Å and Co2B2O at 0.60 Å beneath it as cut"}, "method": {"name": "r²SCAN+U (U = 2.3 eV on Co) on a slab, with HSE06 for the band edges that are marked so", "program": "dft", "known_error": "Magnets with a gap are untested, and on ten faces of other crystals ionisation energies were on average 0.8 eV too low in r²SCAN and 0.4 eV off in HSE06, and up to 1.7 and 1.1 too low. No slab in those tests had a U."}, "notes": ["The slab was started in the crystal's magnetic order, and no other was tried at the face.", "The band edges are the crystal's own, and leave out the face's states in the gap.", "The moments are sizes, for each element's outermost atoms, however deep those lie. Each is within a sphere whose radius is about 0.4 of its atom's shortest bond, so a change in that bond at the face changes the value by that alone.", "The cut breaks 11.9 Co–O (2.04 to 2.27 Å) bonds per nm², for the two new faces together.", "The slab is bare and stoichiometric. A learned potential (PET-OMat) chose its cut and starting positions, from which r²SCAN+U relaxed it, with its middle held. A reconstruction may have been missed.", "The remaining notes are on the crystal's structure and ground state.", "In our tests on oxides, the gap in r²SCAN with a U missed measured ones by 0.5 eV on average, and was about as often too wide as too narrow.", "r²SCAN+U can choose the wrong magnetic order, or give one to a crystal that really has none."], "caution": "Some of these results are doubtful; see the notes after them.", "structure": {"cell": {"a": 3.173, "b": 6.168, "c": 9.256, "alpha": 104.41, "beta": 90.57, "gamma": 92.02}, "sites": [["Co", "2i", 0.2284, 0.2175, 0.3593], ["Co", "2i", 0.2633, 0.6278, 0.8996], ["B", "2i", 0.1652, 0.1176, 0.8296], ["B", "2i", 0.1994, 0.6823, 0.354], ["O", "2i", 0.0617, 0.8618, 0.2992], ["O", "2i", 0.2416, 0.4783, 0.2558], ["O", "2i", 0.238, 0.3011, 0.945], ["O", "2i", 0.271, 0.7209, 0.5017], ["O", "2i", 0.2834, 0.9057, 0.8173]], "relaxed_in": "r²SCAN+U (U = 2.3 eV on Co)", "starting_structure": "a measured one from the Crystallography Open Database", "slab": {"atoms": 216, "thickness_A": 15.7, "surface_cell": {"a": 11.47, "b": 12.34, "gamma": 108.5}}}, "values": {"surface_energy_J_per_m2": 0.51, "ionisation_energy_eV": 6.06, "electron_affinity_eV": 2.7, "ionisation_energy_hse06_eV": 6.58, "electron_affinity_hse06_eV": 2.06, "gap_at_face_eV": 3.07, "filled_surface_states_above_valence_top_eV": 0.29, "tensile_surface_stress_averaged_over_directions_N_per_m": 1.1, "outer_atoms_move_out_from_slab_middle_A": {"O": -0.14}, "moment_within_spheres_of_topmost_atoms_μB": {"Co": 2.54}, "their_moment_within_spheres_in_the_crystal_μB": {"Co": 2.6}}, "ground_state": {"method": "r²SCAN+U", "program": "dft", "energy_above_hull_meV_per_atom": 24, "magnetic_order": "antiferromagnetic"}, "notes_on_the_results": {"notes": ["In HSE06 the crystal and the slab may have their open shells in different states, so its band edges are less sure.", "In the slab's middle, the orbitals that have a U started from the crystal's own filling. Near its faces they went on from a thinner slab's, which had started from that too. The free atoms were slightly shaken. Some or all of the outer Co ions ended in another filling than the crystal's. The outer ions' other fillings weren't searched, and one may lie lower."]}, "run_times": {"this_property": ["The learned potential PET-OMat, first guess at the structure, which DFT may not use (36 atoms): 12 s on 4 vCPUs (AMD EPYC).", "The learned potential PET-OMat, screening and relaxations of candidate slabs, 5 runs: from 10 s (at most 96 atoms) to 17 min (at most 200 atoms, 9 faces) on 16 vCPUs (AMD EPYC), summing to 29 min.", "r²SCAN+U relaxation in a fixed cell, 11 runs (spin-polarised): from 75 s (36 atoms, 12 k-points, cell with vacuum, 6 steps) to 93 min (216 atoms, 4 k-points, cell with vacuum, 11 steps) on 16 vCPUs (Intel Xeon), summing to 4.1 h.", "r²SCAN+U single point, 15 runs (spin-polarised): from 22 s (36 atoms, 40 k-points) to 10 min (216 atoms, 4 k-points, cell with vacuum) on 16 vCPUs (Intel Xeon), summing to 52 min.", "r²SCAN+U single point with band energies, 6 runs (spin-polarised): from 17 s (36 atoms, 20 k-points, bands at 1 k-point) to 25 min (216 atoms, 4 k-points, bands at 14 k-points, cell with vacuum) on 16 vCPUs (Intel Xeon), summing to 67 min.", "HSE06 single point with band energies (36 atoms, 20 k-points, bands at 2 k-points, spin-polarised): 2.9 min on 16 vCPUs (Intel Xeon).", "HSE06 single point, 3 runs (144 atoms, 2 k-points, spin-polarised, cell with vacuum): 4.4 to 15 h each on 32 vCPUs, summing to 26 h.", "HSE06 single point (36 atoms, 8 k-points, spin-polarised, cell with vacuum): 38 min on 16 vCPUs (Intel Xeon).", "HSE06 single point, with its SCF unconverged, 2 runs (144 atoms, 2 k-points, spin-polarised, cell with vacuum): 78 to 87 min each on 32 vCPUs (Intel Xeon).", "Together these used 1045 vCPU-hours.", "These runs were for 4 cuts of its faces together."]}}